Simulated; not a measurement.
{"formula": "Sc2Ni2Si", "space_group": "Immm", "property": "optical response and colour of a metal", "method": {"name": "r²SCAN", "program": "dft", "known_error": "In our tests on 21 metals, its reflectance near 633 nm missed the measured one by 4 percentage points in the median, but by 19 to 28 in copper, TiN and AuAl₂, and in an earlier test by 38 in VN."}, "notes": ["The spectrum is that of independent particles, without local fields or spin–orbit coupling. The free electrons' damping isn't calculated, but taken as 0.1 eV. The transitions between bands are smeared by 0.1 eV, and their lifetimes, which would smooth peaks and dips, are left out.", "A reflectance is a flat surface's at normal incidence, and the colour is that of its mirror reflection in daylight. They and ε are means over polarisations. The film is free-standing and has that mean ε, and the sunlight is AM1.5G. The sphere is far smaller than the wavelength, and a value for a range is a mean over photon energy. The dip is the lowest clear local minimum from 390 to 750 nm, and its place is only rough.", "The lowest plasmon is taken as the first energy at which ε₁ rises through zero with an ε₂ under 2, or under 5 if that zero is sharp. The strongest peak of energy loss can lie far higher. Over 8 eV ε₁ often grazes zero, so the plasmon can be many eV wide, and another zero could have counted. Its energy hasn't been tested against measurement."], "structure": {"cell": {"a": 3.912, "b": 4.972, "c": 7.848}, "sites": [["Sc", "4i", 0, 0, 0.3026], ["Ni", "4g", 0, 0.2578, 0], ["Si", "2b", 0, 0.5, 0.5]], "relaxed_in": "r²SCAN", "starting_structure": "a calculated one from the Alexandria database"}, "values": {"unscreened_plasma_energy_of_free_electrons_eV": 4.35, "least_unscreened_plasma_energy_over_polarisations_eV": 2.63, "polarisation_of_plasmon_and_onset": "along a", "lowest_plasmon_eV": 15.32, "interband_onset_eV": null, "reflectance_percent": {"450 nm": 49, "550 nm": 45, "633 nm": 52, "650 nm": 53}, "permittivity_at_633_nm": {"ε1": -0.9, "ε2": 17}, "dip_in_reflectance": {"wavelength_nm": 550, "reflectance_percent": 45}, "interband_ε2": {"0.5 eV": 37, "0.75 eV": 35, "1 eV": 24, "1.25 eV": 22, "1.5 eV": 23, "2 eV": 16, "3 eV": 11, "5 eV": 8.1}, "plasmonic_quality_−ε1/ε2_at_633_nm": 0.05, "colour_CIELAB": {"L*": 74, "a*": 5, "b*": -1, "C*": 5}, "sunlight_absorbed_by_an_opaque_piece_percent": 43, "daylight_through_a_10_nm_film_percent": 30, "width_of_hyperbolic_range_eV": 0.0, "absorption_of_a_small_sphere_in_water_um2_per_um3": {"400 to 700 nm": 18, "700 to 1350 nm": 5.9}, "mean_interband_ε2_from_800_to_2500_nm": 27}, "ground_state": {"method": "r²SCAN", "program": "dft", "energy_above_hull_meV_per_atom": 20, "magnetic_order": "none"}, "notes_on_the_results": {"notes": ["The free electrons' plasma energy is 4.35 eV (5.7 along a, 2.6 along b and 4.2 along c). The plasmon is given for light polarised along a, where the crystal conducts best. That polarisation's ε₁ first rises through zero at 2.18 eV, but with an ε₂ of 7.6 that is too damped to count as a plasmon. The lowest zero that is sharp, or has little loss, is the plasmon at 15.32 eV.", "For light polarised along a, the ε₂ of the transitions between bands is already over 1 at 0.3 eV, the lowest energy that is looked at, so no onset is given. A clear window, in which it stays under 1 just above the plasmon, is looked for only where the plasmon lies under 5 eV.", "At 633 nm, by axis, ε is −4.6 + 9.2i along a, 0.89 + 28i along b and 1.0 + 13i along c. Depending on the polarisation, it reflects 54% along a, 58% along b and 45% along c, a contrast of 13 points.", "The absorption of a small sphere of it in water has no strong, clear peak between 0.5 and 5 eV, but rises to 65 μm² per μm³ by 5 eV. The sphere's plasmon needs ε₁ near −3.5 and a small ε₂.", "From 0.39 eV to 4.33 eV, ε₁ is negative for one polarisation and positive for another, and that is the widest of several such stretches. But to count as hyperbolic it has to be larger in size than ε₂ in both, and no such range is 0.05 eV wide. Within that stretch it comes nearest at 0.60 eV, where ε is −86 + 52i along a, 25 + 35i along b and −19 + 47i along c."]}, "run_times": {"this_property": ["r²SCAN single point with independent-particle optics (5 atoms, 864 k-points, 76 bands, k·p interpolation between the k-points): 63 s on 4 vCPUs (AMD EPYC)."]}}